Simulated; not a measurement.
{"material": "amorphous SiO₂/largely crystalline HfO₂ with an oxide layer of 75% Mo and 25% Pb", "family": "dipole layers between amorphous silica and largely crystalline hafnia", "design": {"dopant": "Mo", "codopant": "Pb", "share": 25}, "added_cations_1e14_per_cm2": {"Mo": 5.44, "Pb": 1.81}, "method": "Learned potentials made this structure. NEP89 quenched the two films, and PET-MAD relaxed them, and then, with every mass set to 25 u, melted the middle of the stack at 5000 K, held it at 3200 K for 4.5 ps, cooled it to 1400 K in 9 ps and then to 100 K, and relaxed it. r²SCAN at 500 eV (PAW, Γ point, dipole correction) then relaxed it for up to 12 steps, towards 0.12 eV/Å. Atoms tagged 0 stayed where the potentials put them, and those tagged 2 moved as one body. The undoped stacks' and crystalline oxides' values were calculated beforehand in the DFT code, with the same PAW files. A threshold shift is the vacuum step of a blank, which is the same stack with a layer of HfO₂, less this stack's.", "check_against_measurements": "This method missed its check: for six elements, differences between mean shifts were 0.32 V off, where 0.25 was allowed and predicting no change gives 0.44. That supports a large change's direction, and not its size. The other quantities are unchecked. No measured shift was compared for Mo. No measured shift was compared for Pb.", "limits": "There is no silicon channel, gate metal or fixed charge, and the layer was put at the interface by hand. The potentials have no explicit long-range electrostatics. PET-MAD's energies favour large dipoles more than r²SCAN's do, so it probably exaggerates differences between layers. The slab's free faces can set its gap. The melt's height is fixed by an assumed volume for each oxide, which the added thickness mostly repeats.", "note": "This is one small glass. Its step scatters from glass to glass by 0.6 to 1.2 V, depending on the layer, so only the mean of many is a prediction. A state's shares are as the DFT code divides it among the atoms, and another division would give other shares.", "zero_of_the_shifts": "The blank only adds HfO₂ to HfO₂, which should shift nothing, yet its vacuum step lies 0.26 ± 0.05 V from that of the stack with no layer, for an unknown cause. So the zero of these shifts is unsure by about that much, and those from the blank were mostly more negative than the measured ones.", "threshold_shift_of_all_cells_V": {"mean": -0.467, "standard_error": 0.072, "cells": 124, "mean_from_the_stack_with_no_layer": -0.209}, "r2SCAN": {"vacuum_step_hafnia_less_silica_eV": -0.521, "slab_gap_eV": 2.099, "highest_filled_state_shares": {"O": 0.95, "Si": 0.0, "Hf": 0.05, "Mo": 0.0, "Pb": 0.0}, "lowest_empty_state_shares": {"O": 0.39, "Si": 0.0, "Hf": 0.03, "Mo": 0.58, "Pb": 0.0}, "threshold_shift_V": -1.174, "largest_force_left_eV_per_angstrom": 0.072, "dopants": {"Mo": {"effective_coordination_number": 4.04, "oxygen_bond_angstrom": 1.795, "share_of_its_oxygens_on_Si": 0.09, "share_of_its_oxygens_on_Hf": 0.43}, "Pb": {"effective_coordination_number": 3.69, "oxygen_bond_angstrom": 2.354, "share_of_its_oxygens_on_Si": 0.25, "share_of_its_oxygens_on_Hf": 0.25}}, "Si_O_Si_bridges": 46, "oxygens_on_one_Si": 4, "O_O_bonds": 0}, "structure_from_the_learned_potentials": {"cell_angstrom": [10.5, 10.5, 31.0], "elements": "O O O O O Si Si O O O O O O O Si O O Si O O O Si Si Si Si O O Si O O O Si O Si O O O O O O O Si O O O Si O Si O O Si Si O O Si O Si O O Si Si O O O Si O Si O O Si O Si O O O O Hf Hf O Hf Hf O O O O O O O O Hf O O Hf Hf O Hf O Hf Hf O O O Hf O Hf Hf O Hf O Hf O O O O Hf O Hf Hf O Hf O Hf O Hf O O O O O O O O O O O O O O O Hf Hf Hf O O Mo O Mo O O Mo Pb Mo O O O Mo O O O O O O O O O O O O Pb O Mo O", "tags": "0001000011000001111000010111010011111001001001101011111011010011100111102112122122111112222121222111112112221121221212221112111222121122212121121111111111111111111111111111", "positions_angstrom": [[8.595, 2.858, 5.461], [7.49, 2.323, 7.771], [4.572, 2.184, 8.055], [4.399, 6.42, 12.392], [8.938, 7.068, 8.712], [7.246, 3.088, 6.362], [4.482, 1.883, 6.466], [7.182, 4.684, 6.645], [3.954, 3.928, 12.7], [4.421, 0.119, 9.868], [0.291, 10.341, 8.125], [3.583, 8.041, 6.009], [9.866, 8.601, 6.419], [5.073, 6.066, 6.573], [10.054, 2.414, 6.063], [9.998, 4.737, 11.784], [1.911, 5.484, 12.305], [4.77, 1.676, 9.584], [3.816, 2.418, 10.651], [5.875, 2.416, 5.782], [7.478, 7.368, 6.611], [3.532, 6.531, 6.613], [8.811, 2.454, 8.693], [4.257, 8.023, 12.264], [6.568, 6.095, 7.148], [8.848, 3.779, 9.58], [1.859, 9.512, 10.414], [4.072, 2.354, 12.279], [2.935, 6.519, 8.134], [3.428, 5.066, 10.241], [10.207, 0.818, 5.725], [3.209, 9.513, 6.597], [7.926, 2.965, 11.859], [0.626, 9.0, 11.314], [0.777, 9.738, 12.749], [3.065, 1.41, 13.044], [9.021, 1.158, 9.615], [2.65, 5.409, 5.799], [6.499, 6.269, 8.769], [6.312, 1.895, 10.068], [4.184, 0.282, 6.221], [2.167, 3.931, 6.34], [0.956, 5.668, 9.796], [8.343, 9.506, 8.238], [10.048, 2.59, 7.673], [7.662, 6.801, 9.786], [5.616, 1.912, 12.577], [9.527, 10.202, 9.135], [7.799, 5.654, 10.931], [0.786, 3.398, 5.637], [3.455, 5.21, 11.873], [1.687, 9.086, 13.963], [9.812, 9.438, 10.505], [3.985, 8.236, 10.669], [0.637, 5.823, 11.381], [2.064, 4.099, 7.975], [3.345, 9.424, 9.778], [3.039, 8.503, 13.248], [1.741, 9.798, 6.001], [8.607, 4.246, 11.097], [8.673, 8.107, 7.443], [3.147, 9.31, 8.199], [0.328, 7.411, 11.607], [5.66, 8.768, 12.621], [7.124, 9.072, 11.978], [3.262, 2.797, 5.936], [2.335, 5.307, 9.045], [7.295, 8.157, 10.634], [7.384, 0.168, 11.785], [6.87, 1.718, 11.59], [8.251, 8.604, 13.119], [0.245, 10.005, 6.535], [3.956, 2.75, 25.472], [2.645, 2.825, 21.147], [8.252, 1.219, 16.663], [1.515, 2.749, 25.533], [8.957, 1.104, 21.422], [2.664, 4.499, 25.107], [9.164, 7.998, 23.518], [1.064, 9.654, 20.164], [0.076, 6.248, 24.008], [9.205, 9.754, 25.469], [5.07, 6.309, 21.853], [10.417, 4.551, 19.85], [2.576, 9.818, 21.501], [5.093, 9.658, 21.828], [2.477, 0.551, 19.202], [9.204, 2.753, 25.471], [6.763, 2.751, 25.526], [2.663, 0.999, 25.106], [6.444, 1.001, 23.708], [2.451, 5.682, 18.756], [7.91, 4.5, 25.1], [3.716, 4.474, 21.415], [1.515, 9.747, 25.531], [0.078, 2.75, 24.003], [9.167, 1.007, 23.515], [8.738, 7.658, 18.109], [3.628, 1.133, 21.378], [7.78, 9.821, 21.623], [7.612, 4.45, 19.861], [7.167, 6.404, 18.08], [2.663, 7.998, 25.109], [5.064, 1.062, 20.025], [0.932, 6.308, 20.072], [5.326, 6.251, 23.998], [6.44, 4.501, 23.709], [7.911, 8.0, 25.1], [7.59, 8.116, 19.794], [6.362, 2.796, 20.186], [3.916, 1.001, 23.521], [9.41, 2.62, 18.435], [6.764, 6.251, 25.524], [3.957, 9.753, 25.478], [8.852, 8.062, 21.492], [3.915, 8.005, 23.522], [3.746, 7.979, 21.354], [7.913, 1.001, 25.098], [1.192, 1.0, 23.717], [0.079, 9.748, 24.002], [10.324, 6.261, 21.848], [9.027, 4.406, 21.398], [2.295, 8.022, 19.65], [5.326, 2.75, 24.0], [6.072, 10.17, 17.96], [5.089, 2.796, 21.892], [10.213, 2.725, 21.911], [1.19, 4.501, 23.721], [1.517, 6.248, 25.539], [3.959, 6.251, 25.475], [10.344, 9.72, 21.865], [6.764, 9.752, 25.526], [10.163, 8.02, 19.895], [10.249, 0.724, 19.799], [9.161, 4.507, 23.516], [3.913, 4.505, 23.518], [9.205, 6.25, 25.48], [7.581, 1.056, 19.771], [1.192, 7.995, 23.72], [6.302, 9.844, 20.146], [5.325, 9.752, 24.003], [6.396, 6.221, 20.099], [3.448, 9.164, 17.435], [6.442, 8.002, 23.71], [9.272, 7.638, 14.329], [6.169, 2.754, 17.973], [9.686, 0.767, 17.974], [8.781, 9.697, 17.97], [8.701, 4.516, 16.659], [6.485, 1.169, 17.098], [6.374, 4.875, 16.657], [9.98, 4.305, 17.846], [7.739, 2.742, 21.686], [1.848, 10.093, 15.183], [2.039, 7.122, 16.506], [2.362, 0.055, 17.452], [0.474, 1.192, 16.859], [8.688, 7.882, 15.971], [2.522, 6.15, 21.397], [3.081, 1.423, 16.63], [8.953, 6.027, 14.019], [4.595, 6.496, 17.218], [0.732, 9.66, 18.026], [10.186, 6.266, 18.114], [7.804, 6.281, 21.561], [5.696, 1.237, 15.612], [0.589, 7.861, 14.382], [5.07, 4.556, 19.91], [1.73, 1.935, 14.676], [0.868, 3.944, 16.963], [3.091, 7.109, 17.82], [5.054, 7.959, 19.833]]}, "structure_after_r2SCAN": {"cell_angstrom": [10.5, 10.5, 31.0], "elements": "O O O O O Si Si O O O O O O O Si O O Si O O O Si Si Si Si O O Si O O O Si O Si O O O O O O O Si O O O Si O Si O O Si Si O O Si O Si O O Si Si O O O Si O Si O O Si O Si O O O O Hf Hf O Hf Hf O O O O O O O O Hf O O Hf Hf O Hf O Hf Hf O O O Hf O Hf Hf O Hf O Hf O O O O Hf O Hf Hf O Hf O Hf O Hf O O O O O O O O O O O O O O O Hf Hf Hf O O Mo O Mo O O Mo Pb Mo O O O Mo O O O O O O O O O O O O Pb O Mo O", "tags": "0001000011000001111000010111010011111001001001101011111011010011100111102112122122111112222121222111112112221121221212221112111222121122212121121111111111111111111111111111", "positions_angstrom": [[8.595, 2.858, 5.461], [7.49, 2.323, 7.771], [4.572, 2.184, 8.055], [4.444, 6.403, 12.372], [8.938, 7.068, 8.712], [7.246, 3.088, 6.362], [4.482, 1.883, 6.466], [7.182, 4.684, 6.645], [3.912, 3.922, 12.704], [4.406, 0.123, 9.879], [0.291, 10.341, 8.125], [3.583, 8.041, 6.009], [9.866, 8.601, 6.419], [5.073, 6.066, 6.573], [10.054, 2.414, 6.063], [10.043, 4.703, 11.732], [1.929, 5.547, 12.287], [4.787, 1.67, 9.581], [3.859, 2.44, 10.645], [5.875, 2.416, 5.782], [7.478, 7.368, 6.611], [3.532, 6.531, 6.613], [8.811, 2.454, 8.693], [4.288, 8.008, 12.244], [6.568, 6.095, 7.148], [8.831, 3.797, 9.55], [1.862, 9.448, 10.397], [4.094, 2.356, 12.274], [2.935, 6.519, 8.134], [3.422, 5.05, 10.238], [10.207, 0.818, 5.725], [3.209, 9.513, 6.597], [7.968, 2.953, 11.832], [0.621, 8.986, 11.303], [0.794, 9.736, 12.724], [3.108, 1.38, 13.016], [9.03, 1.161, 9.616], [2.65, 5.409, 5.799], [6.499, 6.269, 8.769], [6.334, 1.864, 10.056], [4.184, 0.282, 6.221], [2.167, 3.931, 6.34], [0.962, 5.712, 9.779], [8.343, 9.506, 8.238], [10.048, 2.59, 7.673], [7.664, 6.805, 9.783], [5.652, 1.972, 12.564], [9.527, 10.202, 9.135], [7.836, 5.665, 10.931], [0.786, 3.398, 5.637], [3.464, 5.214, 11.868], [1.713, 9.073, 13.926], [9.811, 9.441, 10.503], [4.019, 8.221, 10.649], [0.644, 5.834, 11.365], [2.064, 4.099, 7.975], [3.355, 9.409, 9.777], [3.058, 8.483, 13.206], [1.741, 9.798, 6.001], [8.629, 4.245, 11.077], [8.673, 8.107, 7.443], [3.147, 9.31, 8.199], [0.274, 7.405, 11.611], [5.681, 8.758, 12.617], [7.141, 9.066, 11.968], [3.262, 2.797, 5.936], [2.335, 5.307, 9.045], [7.287, 8.164, 10.612], [7.391, 0.164, 11.789], [6.894, 1.716, 11.582], [8.287, 8.574, 13.064], [0.245, 10.005, 6.535], [3.935, 2.72, 25.309], [2.624, 2.798, 20.986], [8.266, 1.166, 16.51], [1.493, 2.719, 25.369], [8.919, 1.074, 21.262], [2.642, 4.468, 24.944], [9.143, 7.968, 23.355], [1.043, 9.628, 20.016], [0.054, 6.218, 23.845], [9.183, 9.724, 25.305], [5.057, 6.279, 21.688], [10.399, 4.518, 19.672], [2.544, 9.791, 21.354], [5.064, 9.619, 21.655], [2.446, 0.553, 19.074], [9.183, 2.723, 25.308], [6.741, 2.721, 25.362], [2.642, 0.968, 24.943], [6.422, 0.971, 23.544], [2.455, 5.68, 18.59], [7.888, 4.47, 24.936], [3.701, 4.434, 21.254], [1.493, 9.717, 25.368], [0.056, 2.72, 23.839], [9.145, 0.977, 23.351], [8.717, 7.627, 17.987], [3.604, 1.106, 21.222], [7.747, 9.798, 21.473], [7.603, 4.404, 19.688], [7.156, 6.368, 17.943], [2.642, 7.967, 24.945], [5.032, 1.026, 19.857], [0.908, 6.279, 19.911], [5.304, 6.221, 23.835], [6.418, 4.471, 23.545], [7.889, 7.97, 24.937], [7.551, 8.097, 19.651], [6.333, 2.761, 20.016], [3.895, 0.971, 23.357], [9.407, 2.572, 18.249], [6.742, 6.221, 25.361], [3.935, 9.723, 25.315], [8.826, 8.042, 21.338], [3.894, 7.974, 23.358], [3.718, 7.946, 21.198], [7.892, 0.971, 24.935], [1.17, 0.97, 23.553], [0.058, 9.718, 23.838], [10.314, 6.231, 21.674], [9.011, 4.364, 21.23], [2.252, 8.004, 19.508], [5.304, 2.72, 23.836], [6.073, 10.108, 17.803], [5.064, 2.764, 21.723], [10.186, 2.686, 21.73], [1.168, 4.471, 23.558], [1.495, 6.218, 25.376], [3.938, 6.221, 25.312], [10.317, 9.686, 21.699], [6.743, 9.721, 25.363], [10.133, 7.998, 19.729], [10.21, 0.683, 19.629], [9.14, 4.476, 23.352], [3.891, 4.474, 23.355], [9.183, 6.22, 25.316], [7.555, 1.024, 19.602], [1.17, 7.965, 23.556], [6.277, 9.814, 19.99], [5.304, 9.721, 23.839], [6.375, 6.179, 19.953], [3.445, 9.176, 17.325], [6.42, 7.972, 23.546], [9.316, 7.574, 14.239], [6.149, 2.692, 17.809], [9.705, 0.721, 17.804], [8.783, 9.655, 17.808], [8.682, 4.499, 16.486], [6.491, 1.108, 16.95], [6.351, 4.843, 16.527], [9.949, 4.266, 17.681], [7.708, 2.707, 21.516], [1.878, 10.089, 15.127], [2.074, 7.149, 16.366], [2.36, 0.066, 17.323], [0.519, 1.201, 16.718], [8.658, 7.808, 15.846], [2.508, 6.111, 21.222], [3.105, 1.431, 16.512], [9.052, 5.957, 13.906], [4.608, 6.498, 17.059], [0.716, 9.664, 17.859], [10.158, 6.236, 17.954], [7.795, 6.248, 21.386], [5.73, 1.141, 15.449], [0.62, 7.853, 14.34], [5.055, 4.52, 19.742], [1.728, 1.951, 14.616], [0.848, 3.939, 16.8], [3.118, 7.11, 17.688], [4.996, 7.906, 19.652]]}, "run_times": ["melt and quench of 2 cells with the learned potential PET-MAD, 64 runs (172 atoms): 2,298 to 9,386 s each on 4 vCPUs (AMD EPYC, Intel Xeon).", "r²SCAN relaxation, 128 runs (172 atoms): 112 to 1,208 s each on 16 vCPUs (AMD EPYC, Intel Xeon).", "HSE06 single point, 4 runs (172 atoms): 526 to 946 s each on 16 vCPUs (AMD EPYC, Intel Xeon)."]}